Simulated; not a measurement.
{"formula": "TaNiAs2", "space_group": "Pnma", "property": "plasma frequency and Fermi velocity", "method": {"name": "r²SCAN", "program": "The DFT code and BoltzTraP2 26.3.1", "known_error": "In our tests on 28 metals, its plasma frequencies missed the measured ones by 13% in the median and were mostly too high, most of all in the magnets Fe and FeSn, at 1.7 and 2.6 times the measured."}, "notes": ["BoltzTraP2 interpolated the bands from 1008 irreducible k-points. The sums over the Fermi surface are at 300 K, without spin–orbit coupling. The plasma frequency is Drude's, unscreened. All electrons are taken to have one mean free path λ, which isn't calculated. Correlations that make electrons heavier are left out."], "values": {"plasma_frequency_eV": 2.78, "rms_fermi_velocity_1e5_m_per_s": 3.71, "resistivity_times_mean_free_path_1e-16_ohm_m2": 25.1, "lowest_plasma_frequency_eV": 2.33, "highest_plasma_frequency_eV": 3.0, "resistivity_times_mean_free_path_along_best_axis_1e-16_ohm_m2": 21.6, "resistivity_times_mean_free_path_along_worst_axis_1e-16_ohm_m2": 33.7}, "structure": {"cell": {"a": 5.627, "b": 3.49, "c": 12.513}, "sites": [["Ta", "4c", 0.0059, 0.25, 0.1712], ["Ni", "4c", 0.025, 0.25, 0.4108], ["As", "4c", 0.1501, 0.25, 0.6906], ["As", "4c", 0.1984, 0.25, 0.9643]], "relaxed_in": "r²SCAN", "starting_structure": "a calculated one from the Alexandria database"}, "ground_state": {"method": "r²SCAN", "program": "dft", "energy_above_hull_meV_per_atom": 20, "magnetic_order": "none"}, "notes_on_the_results": {"notes": ["The plasma frequency is 3.00 eV along b, 2.95 along a and 2.33 along c, with a root mean square of 2.78. On their own k-mesh, these sums have 0.33 states per eV and atom at the Fermi level.", "The resistivity times λ is 21.6 × 10⁻¹⁶ Ω m² along b, 22.9 along a and 33.7 along c, with a harmonic mean of 25.1."]}, "run_times": {"this_property": ["r²SCAN single point with band energies, 7 runs (16 atoms, 216 k-points): from 15 s (bands at 70 k-points) to 63 s (bands at 1,008 k-points) on 16 vCPUs (AMD EPYC), summing to 4.6 min.", "BoltzTraP2, band interpolation and Boltzmann transport, 4 runs (16 atoms, 7 bands): from 4 s (70 irreducible k-points) to 7 s (1,008 irreducible k-points) on 4 vCPUs (AMD EPYC), summing to 21 s.", "Together these used 75 vCPU-minutes."]}}